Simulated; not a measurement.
{"formula": "La6Si2PBr3", "space_group": "C2/m", "property": "plasma frequency and Fermi velocity", "method": {"name": "r²SCAN+rVV10", "program": "The DFT code and BoltzTraP2 26.3.1", "known_error": "In our tests on 28 metals, its plasma frequencies missed the measured ones by 13% in the median and were mostly too high, most of all in the magnets Fe and FeSn, at 1.7 and 2.6 times the measured."}, "notes": ["BoltzTraP2 interpolated the bands from 1241 irreducible k-points. The sums over the Fermi surface are at 300 K, without spin–orbit coupling. The plasma frequency is Drude's, unscreened. All electrons are taken to have one mean free path λ, which isn't calculated. Correlations that make electrons heavier are left out."], "values": {"plasma_frequency_eV": 3.31, "rms_fermi_velocity_1e5_m_per_s": 5.21, "resistivity_times_mean_free_path_1e-16_ohm_m2": 24.4, "lowest_plasma_frequency_eV": 2.39, "highest_plasma_frequency_eV": 3.7, "resistivity_times_mean_free_path_along_best_axis_1e-16_ohm_m2": 20.0, "resistivity_times_mean_free_path_along_worst_axis_1e-16_ohm_m2": 43.5}, "structure": {"cell": {"a": 7.48, "b": 12.957, "c": 7.758, "beta": 108.76}, "sites": [["La", "4i", 0.2588, 0, 0.7848], ["La", "8j", 0.2369, 0.1655, 0.2148], ["Si", "4g", 0, 0.3335, 0], ["P", "2a", 0, 0, 0], ["Br", "2d", 0, 0.5, 0.5], ["Br", "4h", 0, 0.1684, 0.5]], "relaxed_in": "r²SCAN+rVV10", "starting_structure": "a calculated one from the Alexandria database"}, "ground_state": {"method": "r²SCAN+rVV10", "program": "dft", "energy_above_hull_meV_per_atom": 0, "magnetic_order": "none"}, "notes_on_the_results": {"notes": ["The plasma frequency is 3.70 eV along a, 3.67 along b and 2.39 normal to the ab plane, with a root mean square of 3.31. On their own k-mesh, these sums have 0.46 states per eV and atom at the Fermi level.", "The resistivity times λ is 20.0 × 10⁻¹⁶ Ω m² along a, 20.0 along b and 43.5 normal to the ab plane, with a harmonic mean of 24.4."]}, "run_times": {"this_property": ["r²SCAN+rVV10 single point with band energies, 7 runs (12 atoms, 135 k-points): from 23 s (bands at 75 k-points) to 97 s (bands at 1,241 k-points) on 16 vCPUs, summing to 5.9 min.", "BoltzTraP2, band interpolation and Boltzmann transport, 4 runs (12 atoms, 5 bands): from 3 s (185 irreducible k-points) to 11 s (1,241 irreducible k-points) on 4 vCPUs (AMD EPYC), summing to 21 s.", "Together these used 96 vCPU-minutes."]}}